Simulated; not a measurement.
{"formula": "HfP2", "space_group": "P4/nmm", "property": "relaxed structure and formation energy", "method": {"name": "r²SCAN", "program": "dft", "known_error": "On compounds other than oxides and halides in our tests, it missed measured formation enthalpies by 0.06 eV per atom and volumes by 1.6% on average. Its competing phases and elements may have used any of our builds. Put on one zero, their energies agreed within 0.13 meV per atom in nine of ten, but about one magnetic run in fifty ended in another state."}, "notes": ["A learned potential took the relaxation's first steps, and DFT finished it. No distortion of lower symmetry was looked for, except any that an order of spins or orbitals brings, so the crystal may be unstable against one.", "The hull is built from a list of measured and predicted phases of these elements, in the same method. Most of those were relaxed by a learned potential and then loosely by DFT, which in a few left the potential's cell as it was.", "In our tests the cohesive energies of 22 transition metals missed by 0.4 eV per atom on average, and a compound carries its elements' errors in proportion.", "The states at the Fermi level are averaged over about 0.1 eV.", "A label such as P1 counts that element's sites, in the structure's order.", "The formation energy is relative to hcp Hf and black P (measured enthalpies usually start from red P or else from white P, which lies higher)."], "caution": "Some of these results are doubtful; see the notes after them.", "values": {"formation_energy_eV_per_atom": -0.979, "energy_above_hull_meV_per_atom": 39, "cohesive_energy_eV_per_atom": 5.36, "band_gap_eV": 0.0, "states_at_fermi_level_per_eV_per_atom": 0.33, "unenhanced_sommerfeld_coefficient_mJ_per_K2_per_mol_of_atoms": 0.79, "density_g_per_cm3": 8.09, "volume_Å3_per_atom": 16.44, "magnetic_order": "none", "formation_energy_with_spin_orbit_eV_per_atom": -0.976, "band_gap_with_spin_orbit_eV": 0.0, "states_at_fermi_level_with_spin_orbit_per_eV_per_atom": 0.34, "dimensions_of_bonding": 3, "is_polar": false, "nearest_neighbours_Å": {"P–P": 2.5, "Hf–P": 2.67}, "neighbours": {"Hf": "9 P (4 at 2.67, 1 at 2.74 and 4 at 2.75 Å)", "P1": "4 P at 2.50 Å and 4 Hf at 2.75 Å", "P2": "5 Hf (4 at 2.67 and 1 at 2.74 Å)"}, "shortest_distances_of_other_pairs_Å": {"Hf–Hf": 3.54}, "lowest_mixture_of_other_formulas": [{"formula": "HfP", "space_group": "P6_3/mmc", "share_of_atoms": 0.667, "formation_energy_eV_per_atom": -1.437, "structure_is_from": "the Materials Project"}, {"formula": "P", "space_group": "P2/c", "share_of_atoms": 0.333, "formation_energy_eV_per_atom": -0.02, "lies_below_the_elements_reference": true}], "energy_above_that_mixture_meV_per_atom": -15}, "measured": ["Measured on HfP2 (Pnma): density 8.165 g/cm³ (X-ray)."], "structure": {"origin_choice": 2, "cell": {"a": 3.541, "c": 7.87}, "sites": [["Hf", "2c", 0.25, 0.25, 0.2675], ["P", "2a", 0.75, 0.25, 0], ["P", "2c", 0.25, 0.25, 0.6154]], "relaxed_in": "r²SCAN", "before_relaxation": {"source": "a calculated one from the Alexandria database", "space_group": "P4/nmm", "origin_choice": 2, "cell": {"a": 3.546, "c": 7.875}, "sites": [["Hf", "2c", 0.25, 0.25, 0.266], ["P", "2a", 0.75, 0.25, 0], ["P", "2c", 0.25, 0.25, 0.6147]]}}, "notes_on_the_results": {"notes": ["The values with spin–orbit coupling rest on a further run, with no atom moved. All the others leave it out. The coupling's change in the states at the Fermi level is only rough, above all near a band's edge, since its tetrahedra aren't corrected for the bands' curvature.", "Through its 9 P, Hf shares faces with 4 Hf, edges with 8 Hf, and corners with 4 Hf.", "The crystal lies 39 meV per atom above another structure of this formula, one from Alexandria in space group I4/mcm. That structure has a formation energy of −1.018 eV per atom and 17.0 Å³ per atom, and is listed with 6 atoms in its primitive cell. On its own mesh of k-points, that structure's gap is zero in r²SCAN.", "Another structure of this formula, one from the Materials Project in space group Pnma, lies 33 meV per atom below the crystal.", "No lower state came from starting with parallel spins."]}, "run_times": {"relaxation_and_ground_state": ["The learned potential PET-MAD, first guess at the structure, which DFT may not use (6 atoms): 12 s on 4 vCPUs (AMD EPYC).", "r²SCAN single point, 5 runs (6 atoms): from 7 s (294 k-points, light settings) to 13 s (968 k-points) on 4 vCPUs (Intel Xeon), summing to 49 s.", "r²SCAN relaxation (6 atoms, 384 k-points, 6 steps): 15 s on 4 vCPUs (Intel Xeon).", "r²SCAN relaxation (6 atoms, 968 k-points, 4 steps): 7 s on 16 vCPUs (Intel Xeon).", "r²SCAN single point with band energies (6 atoms, 432 k-points, bands at 214 k-points): 18 s on 4 vCPUs (Intel Xeon).", "r²SCAN single point with density of states (6 atoms, 216 k-points, 1,728-point k-mesh for the density of states): 12 s on 4 vCPUs (Intel Xeon).", "r²SCAN+SOC single point with density of states (6 atoms, 216 k-points, 1,728-point k-mesh for the density of states): 14 s on 16 vCPUs (Intel Xeon).", "Together these used 13 vCPU-minutes."]}}